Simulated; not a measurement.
{"formula": "Ca2ZnGa7", "space_group": "P-4m2", "property": "plasma frequency and Fermi velocity", "method": {"name": "r²SCAN", "program": "The DFT code and BoltzTraP2 26.3.1", "known_error": "In our tests on 28 metals, its plasma frequencies missed the measured ones by 13% in the median and were mostly too high, most of all in the magnets Fe and FeSn, at 1.7 and 2.6 times the measured."}, "notes": ["BoltzTraP2 interpolated the bands from 1672 irreducible k-points. The sums over the Fermi surface are at 300 K, without spin–orbit coupling. The plasma frequency is Drude's, unscreened. All electrons are taken to have one mean free path λ, which isn't calculated. Correlations that make electrons heavier are left out."], "values": {"plasma_frequency_eV": 4.91, "rms_fermi_velocity_1e5_m_per_s": 9.2, "resistivity_times_mean_free_path_1e-16_ohm_m2": 20.0, "lowest_plasma_frequency_eV": 2.56, "highest_plasma_frequency_eV": 5.73, "resistivity_times_mean_free_path_along_best_axis_1e-16_ohm_m2": 15.1, "resistivity_times_mean_free_path_along_worst_axis_1e-16_ohm_m2": 55.7}, "structure": {"cell": {"a": 4.248, "c": 10.773}, "sites": [["Ca", "2g", 0, 0.5, 0.2471], ["Zn", "1a", 0, 0, 0], ["Ga", "1b", 0.5, 0.5, 0], ["Ga", "1c", 0.5, 0.5, 0.5], ["Ga", "1d", 0, 0, 0.5], ["Ga", "2g", 0, 0.5, 0.6377], ["Ga", "2g", 0, 0.5, 0.8652]], "relaxed_in": "r²SCAN", "starting_structure": "a calculated one from the Alexandria database"}, "ground_state": {"method": "r²SCAN", "program": "dft", "energy_above_hull_meV_per_atom": 1, "magnetic_order": "none"}, "notes_on_the_results": {"notes": ["The plasma frequency is 5.73 eV in the ab plane and 2.56 along c, with a root mean square of 4.91. On their own k-mesh, these sums have 0.21 states per eV and atom at the Fermi level.", "The resistivity times λ is 15.1 × 10⁻¹⁶ Ω m² in the ab plane and 55.7 along c, with a harmonic mean of 20.0."]}, "run_times": {"this_property": ["r²SCAN single point with band energies (10 atoms, 256 k-points, bands at 50 k-points): 25 s on 4 vCPUs (AMD EPYC).", "r²SCAN single point with band energies, 8 runs (10 atoms, 256 k-points): from 15 s (bands at 115 k-points) to 52 s (bands at 1,672 k-points) on 16 vCPUs (AMD EPYC), summing to 3.8 min.", "BoltzTraP2, band interpolation and Boltzmann transport, 5 runs (10 atoms): from 7 s (5 bands, 252 irreducible k-points) to 23 s (6 bands, 1,672 irreducible k-points) on 4 vCPUs (Intel Xeon), summing to 57 s.", "Together these used 66 vCPU-minutes."]}}